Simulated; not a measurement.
{"film": "amorphous InGaZnO₄ of low density (4.75 g/cm³)", "defect": "none", "method": "Plane-wave PAW DFT in VASP 6.6.1, with the potentials In_d, Ga_d_GW, Zn, O and H, at 450 eV, in a periodic amorphous cell of about 72 metal atoms, made self-consistent at the one k-point (¼, ¼, ¼). Each run begins with a rough one in PBEsol, which in a charged cell gives a BRMIX warning, as it starts from neutral atoms. Every run is a single point at a structure that r²SCAN relaxed in our DFT code, in a cell that a learned potential had quenched. r²SCAN and LAK are meta-GGAs, and HSE06 is a screened hybrid. A shift is a core electron's binding energy, as XPS sees it, less its element's mean in the perfect cell. An initial-state shift has no hole, and is that of the depth of r²SCAN's 1s level, for the metals too. A shift with the hole comes from the cost in total energy of taking an electron from one atom's O 1s, In 3d, Ga 2p or Zn 2p shell and out of the cell, while the valence electrons relax, without spin, and the atoms and the other core electrons are held. That cost less the 1s level's depth is set against its mean over eight O, or two atoms of that metal, drawn at random from the perfect cell, and the difference is added to the initial-state shift. So a cell's drawn atoms of one element have the same mean shift in every method, and the methods' agreement on the metals is partly by construction. The crystals were relaxed in r²SCAN in VASP, and then run likewise. In, Ga and Zn count as bonded to O within 2.65, 2.35 and 2.5 Å, and to H within 2.45, 2.2 and 2.25, and H to O within 1.3.", "film's_making": "The film is modelled by 8 cubic, periodic and stoichiometric cells of 168 atoms, with no surface and no hydrogen of their own. A learned potential cooled each from a melt, at 10 K/ps from 1,900 to 700 K, in a swollen box that it then released, which left it less dense, with wider voids. r²SCAN relaxed the cells to zero pressure, though a cube keeps a shear stress of about 1 GPa, and aged them: it put a vacancy (neutral, and +2) or a proton at each O, or a hydride beside each metal atom, relaxed, undid that and relaxed again, and kept any form that was over 0.04 eV lower with no O–O or metal–metal bond. A wider search can still find lower ones. A sputtered or ALD film isn't made so, and its structure may differ.", "known_errors": "An initial-state shift can have the wrong sign beside a defect: in our first 450 or so defects, r²SCAN's hole added 0.4 to 1.0 eV at a hydroxyl, and took 0.3 to 1.0 eV from a metal with trapped electrons, 0.2 ± 0.1 from a hydride's metal and 0.1 ± 0.2 from an O beside a vacancy. Beside a charged defect that was alone, with no free carriers, the shifts would be roughly 0.2 eV higher for each positive charge and lower for each negative one, which can be 100% of them, and that isn't added. The few drawn atoms leave the zero of the shifts with a hole unsure by about 0.04 eV, or 8% of a shift of 0.5 eV. In five defects' cells, a cutoff of 600 eV or four k-points moved r²SCAN's shifts by at most 0.01 eV, or 2% of their mean size. Between gases, such shifts were within about 5% of those of PySCF with all electrons, though each metal had only two or three gases. No larger cell was tried, and no second code has repeated a film.", "lab_check": "Against hydroxyls' measured O 1s shifts in eight crystalline hydroxides and oxyhydroxides, r²SCAN's were 14% (0.16 eV) off on average, mostly too small, which passes our bar of 25%. LAK's and HSE06's were 12% off. In amorphous InGaZnO₄, ZnGa₂O₄ and ZnAl₂O₄, seven separations of O 1s from a metal's line, less the same in that metal's own oxide, were 92% (0.23 eV) off in r²SCAN, which misses that bar, though the sources themselves scatter by 0.1 to 0.3 eV. The shifts of metal–metal bonds in GaSe and InSe had the right sign and were 33% too small, but are too few for a test. No shift at a vacancy or a hydride was checked.", "series": "XPS shifts: perfect cells of amorphous InGaZnO₄ of low density (4.75 g/cm³)", "cell": {"name": "cell 2", "atoms": "In24 Ga24 Zn24 O96", "side_Å": 13.91, "film's_density_g/cm³": 4.75}, "atoms": [{"line": "In 3d of atom 18", "neighbours": "O at 2.08, 2.08, 2.12, 2.24, 2.28 and 2.39 Å; nearest metal Ga at 3.01 Å", "initial-state_shift_in_r²SCAN_eV": -0.53, "shift_with_the_hole_eV": {"r²SCAN": -0.51, "LAK": -0.51, "HSE06": -0.54}}, {"line": "In 3d of atom 23", "neighbours": "O at 2.09, 2.11, 2.12, 2.12 and 2.24 Å; nearest metal Zn at 2.98 Å", "initial-state_shift_in_r²SCAN_eV": 0.05, "shift_with_the_hole_eV": {"r²SCAN": 0.03, "LAK": 0.03, "HSE06": 0.06}}, {"line": "Ga 2p of atom 37", "neighbours": "O at 1.82, 1.82, 1.84 and 1.85 Å; nearest metal In at 2.79 Å", "initial-state_shift_in_r²SCAN_eV": -0.54, "shift_with_the_hole_eV": {"r²SCAN": -0.52, "LAK": -0.53, "HSE06": -0.53}}, {"line": "Ga 2p of atom 44", "neighbours": "O at 1.83, 1.85, 1.85 and 1.85 Å; nearest metal Zn at 2.89 Å", "initial-state_shift_in_r²SCAN_eV": -0.12, "shift_with_the_hole_eV": {"r²SCAN": -0.14, "LAK": -0.13, "HSE06": -0.13}}, {"line": "Zn 2p of atom 51", "neighbours": "O at 1.90, 1.91, 1.92 and 2.21 Å; nearest metal Zn at 2.91 Å", "initial-state_shift_in_r²SCAN_eV": -0.2, "shift_with_the_hole_eV": {"r²SCAN": -0.21, "LAK": -0.21, "HSE06": -0.24}}, {"line": "Zn 2p of atom 57", "neighbours": "O at 1.86, 1.89 and 1.90 Å; nearest metal Ga at 2.96 Å", "initial-state_shift_in_r²SCAN_eV": 0.74, "shift_with_the_hole_eV": {"r²SCAN": 0.75, "LAK": 0.75, "HSE06": 0.78}}, {"line": "O 1s of atom 72", "neighbours_(and_how_many_O_each_metal_has)": "Ga at 1.82 Å (4 O), Zn at 1.94 Å (4 O), In at 2.04 Å (4 O)", "initial-state_shift_in_r²SCAN_eV": -0.23, "shift_with_the_hole_eV": {"r²SCAN": -0.13, "LAK": -0.14, "HSE06": -0.13}}, {"line": "O 1s of atom 97", "neighbours_(and_how_many_O_each_metal_has)": "Zn at 1.90 Å (5 O), In at 2.01 Å (4 O), In at 2.03 Å (5 O)", "initial-state_shift_in_r²SCAN_eV": -0.59, "shift_with_the_hole_eV": {"r²SCAN": -0.64, "LAK": -0.66, "HSE06": -0.65}}, {"line": "O 1s of atom 100", "neighbours_(and_how_many_O_each_metal_has)": "Zn at 1.90 Å (3 O), Ga at 1.94 Å (4 O), Zn at 1.98 Å (4 O), In at 2.48 Å (6 O)", "initial-state_shift_in_r²SCAN_eV": 0.59, "shift_with_the_hole_eV": {"r²SCAN": 0.48, "LAK": 0.48, "HSE06": 0.47}}, {"line": "O 1s of atom 107", "neighbours_(and_how_many_O_each_metal_has)": "Zn at 1.83 Å (3 O), Zn at 1.94 Å (4 O), In at 2.03 Å (5 O)", "initial-state_shift_in_r²SCAN_eV": -0.62, "shift_with_the_hole_eV": {"r²SCAN": -0.63, "LAK": -0.65, "HSE06": -0.68}}, {"line": "O 1s of atom 147", "neighbours_(and_how_many_O_each_metal_has)": "Ga at 1.86 Å (4 O), Ga at 1.88 Å (4 O), In at 2.16 Å (5 O)", "initial-state_shift_in_r²SCAN_eV": 0.51, "shift_with_the_hole_eV": {"r²SCAN": 0.56, "LAK": 0.57, "HSE06": 0.58}}, {"line": "O 1s of atom 162", "neighbours_(and_how_many_O_each_metal_has)": "Ga at 1.82 Å (4 O), In at 2.10 Å (5 O), In at 2.13 Å (6 O)", "initial-state_shift_in_r²SCAN_eV": -0.18, "shift_with_the_hole_eV": {"r²SCAN": -0.16, "LAK": -0.17, "HSE06": -0.15}}, {"line": "O 1s of atom 165", "neighbours_(and_how_many_O_each_metal_has)": "Ga at 1.83 Å (4 O), Ga at 1.84 Å (4 O), Zn at 2.03 Å (4 O)", "initial-state_shift_in_r²SCAN_eV": 0.45, "shift_with_the_hole_eV": {"r²SCAN": 0.62, "LAK": 0.63, "HSE06": 0.63}}, {"line": "O 1s of atom 166", "neighbours_(and_how_many_O_each_metal_has)": "Ga at 1.91 Å (4 O), In at 2.05 Å (5 O), In at 2.25 Å (5 O), In at 2.65 Å (6 O)", "initial-state_shift_in_r²SCAN_eV": 0.13, "shift_with_the_hole_eV": {"r²SCAN": -0.05, "LAK": -0.02, "HSE06": -0.04}}], "initial-state_shifts_of_all_its_atoms_in_r²SCAN_eV": {"In": {"atoms": 24, "standard_deviation": 0.25, "least": -0.53, "most": 0.41, "mean_by_neighbours,_where_three_or_more_have_them": {"the 4 with 4 O": 0.11, "the 15 with 5 O": -0.01, "the 5 with 6 O": -0.05}}, "Ga": {"atoms": 24, "standard_deviation": 0.29, "least": -0.54, "most": 0.66, "mean_by_neighbours,_where_three_or_more_have_them": {"the 24 with 4 O": 0.0}}, "Zn": {"atoms": 24, "standard_deviation": 0.39, "least": -0.67, "most": 0.91, "mean_by_neighbours,_where_three_or_more_have_them": {"the 4 with 3 O": 0.64, "the 18 with 4 O": -0.1}}, "O": {"atoms": 96, "standard_deviation": 0.39, "least": -0.77, "most": 1.26, "mean_by_neighbours,_where_three_or_more_have_them": {"the 10 with Ga2Zn": 0.25, "the 4 with GaZn2": 0.05, "the 15 with In2Ga": -0.16, "the 4 with In2GaZn": 0.37, "the 5 with In2Zn2": -0.19, "the 5 with In3": 0.06, "the 11 with InGa2": 0.09, "the 18 with InGaZn": -0.09, "the 5 with InGaZn2": 0.47, "the 7 with InZn2": -0.48, "the 3 with InZn3": -0.01}}}, "mean_binding_energy_of_O_1s_less_a_metal_line's,_less_the_same_in_its_crystalline_oxide_eV": {"In 3d, against In₂O₃": {"r²SCAN": 0.21, "LAK": 0.22, "HSE06": 0.2}, "Ga 2p, against β-Ga₂O₃": {"r²SCAN": -0.3, "LAK": -0.25, "HSE06": -0.29}, "Zn 2p, against ZnO": {"r²SCAN": -0.28, "LAK": -0.22, "HSE06": -0.25}}, "mean_seconds_for_one_hole_on_16_vCPUs,_with_the_last_two_starting_from_r²SCAN's_orbitals": {"the start in PBEsol": 306, "r²SCAN": 523, "LAK": 637, "HSE06": 2776}, "run_times": ["r²SCAN ground state, with core levels and field gradients, in VASP (168 atoms): 542 s on 16 vCPUs (Intel Xeon).", "single points with a core hole in r²SCAN, then LAK, then HSE06, in VASP, 14 runs (168 atoms): 3,130 to 5,321 s each on 16 vCPUs (AMD EPYC, Intel Xeon).", "LAK ground state, with core levels and field gradients, in VASP (168 atoms): 690 s on 16 vCPUs (Intel Xeon).", "HSE06 ground state, with core levels and field gradients, in VASP (168 atoms): 3,609 s on 16 vCPUs (AMD EPYC)."]}